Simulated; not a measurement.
{"formula": "MgAg2Au", "space_group": "F-43m", "property": "Mössbauer parameters", "of": {"nucleus": "197Au"}, "method": {"name": "r²SCAN", "program": "dft", "known_error": "In our tests on ten salts, and no alloy, its splittings missed the measured ones by 0.4 mm/s on average, and by as much where they were small."}, "notes": ["The parameters are for atoms at rest. They are calculated with harder PAW data than usual. Velocities are for the γ ray of 77.3 keV.", "The line was fitted to shifts from −1.47 to +2.45 mm/s, so one outside that range may be further off.", "The values leave out spin–orbit coupling."], "caution": "The crystal's structure or ground state is in some doubt; see the notes after the results.", "values": {"sites": {"Au": {"isomer_shift_mm_per_s": null, "quadrupole_splitting_mm_per_s": 0}}}, "structure": {"cell": {"a": 6.536}, "sites": [["Mg", "4a", 0, 0, 0], ["Ag", "4b", 0.5, 0.5, 0.5], ["Ag", "4c", 0.25, 0.25, 0.25], ["Au", "4d", 0.75, 0.75, 0.75]], "relaxed_in": "r²SCAN", "starting_structure": "a calculated one from the Open Quantum Materials Database"}, "ground_state": {"method": "r²SCAN", "program": "dft", "energy_above_hull_meV_per_atom": 61, "magnetic_order": "none"}, "notes_on_the_results": {"notes": ["At Au the isomer shift comes out as +3.07 mm/s.", "By Löwdin's projections, Au's d orbitals hold 9.82 electrons. These counts move charge from anions to cations, so they compare only between sites with like neighbours, and to about 0.03 electron.", "The isomer shift is against a source in Pt, from the density at the nucleus by a straight line that is fitted to the measured shifts of 12 sites. It misses those by nearly a fifth of their range, so the shift isn't given as a value.", "The remaining notes are on the crystal's structure and ground state.", "Another structure of this formula, one from OQMD in space group I4/mmm, lies 21 meV per atom below the crystal."]}, "run_times": {"this_property": ["r²SCAN single point with electric field gradients, 2 runs (4 atoms, 800 eV cutoff): 47 s (18×18×18 k-mesh) and 1.9 min (24×24×24 k-mesh) on 4 vCPUs (Intel Xeon).", "r²SCAN single point (4 atoms, 15×15×15 k-mesh): 21 s on 4 vCPUs (Intel Xeon).", "Together these used 12 vCPU-minutes."]}}